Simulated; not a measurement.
{"formula": "Ag4SF2", "space_group": "P2/m", "property": "orbital make-up of the electronic states", "method": {"name": "r²SCAN, with Löwdin's projections of the states", "program": "our DFT code", "known_error": "In our tests on 61 crystals, our DFT code and VASP agreed within 0.05 eV on a centre and 1 point on a share nine times in ten, but another choice of orbitals often changes a share by 10 to 60% of itself, and typically moves a centre by 0.1 eV, or by 0.3 for an early metal's d and 0.7 for a metal's p."}, "notes": ["Our DFT code projects the states on free atoms' orbitals, made orthogonal by Löwdin's method, and our own script averages over energy, so counts and shares are approximate.", "A shell's centre is the mean energy of the middle 80% of its filled states, over all its element's atoms, and its marks are the means around their 10% and 90% points. Its count includes its share of the bonds, so a formally empty shell has one too.", "What a shell has below the lowest energy that is counted, as in the 2s bands of N, O and F, is left out, so its count can be short.", "Energies are from the Fermi level, and states are counted down to −12 eV. A shell may have gaps between its marks, so its centre is a mean and needn't be a level. Weight in a distant band can pull a mark far out, and the centre too.", "Densities of states are of both spins, and are converged to about 5%, except beside narrow peaks and in dips. Those at the Fermi level are averaged over about 0.1 eV, so beside a steep edge they take in its tail.", "The rest of the states lies in shells that aren't named, such as most elements' outer s, or in no orbital, as between the atoms. Most metals' empty p shells aren't projected on, so their neighbours' counts and shares take in part of that weight.", "The remaining notes are on the crystal's structure and ground state.", "r²SCAN puts Cu's and Ag's filled d levels too high, so such a compound's gap is typically 0.6 to 1.1 eV too narrow, and can close."], "structure": {"cell": {"a": 6.164, "b": 3.444, "c": 6.342, "beta": 113.33}, "sites": [["Ag", "2m", 0.2718, 0, 0.7962], ["Ag", "2n", 0.324, 0.5, 0.1915], ["S", "1a", 0, 0, 0], ["F", "2n", 0.2852, 0.5, 0.5503]], "relaxed_in": "r²SCAN", "starting_structure": "a calculated one from the Alexandria database"}, "values": {"filled_shells": {"Ag 4d": {"electrons_per_atom": 9.8, "centre_eV": -3.69, "lower_mark_eV": -5.4, "upper_mark_eV": -2.3}, "S 3p": {"electrons_per_atom": 4.8, "centre_eV": -3.65, "lower_mark_eV": -6.3, "upper_mark_eV": -0.9}, "F 2p": {"electrons_per_atom": 5.7, "centre_eV": -4.74, "lower_mark_eV": -6.0, "upper_mark_eV": -2.4}}, "states_at_the_fermi_level_per_eV_per_atom": 0.2, "mean_states_per_eV_per_atom_in_ranges_from_the_fermi_level": {"−1.5 to 0 eV": 0.37, "−0.3 to 0 eV": 0.13, "0 to 0.3 eV": 0.23, "0 to 1.5 eV": 0.13}, "shares_at_the_fermi_level_percent": {"S 3p": 50, "Ag 4d": 24, "F 2p": 6, "the rest": 20}, "states_at_the_fermi_level_per_eV_per_atom_of_its_element": {"Ag 4d": 0.083, "S 3p": 0.69, "F 2p": 0.041}}, "ground_state": {"method": "r²SCAN", "program": "our DFT code", "energy_above_hull_meV_per_atom": 85, "magnetic_order": "none"}, "notes_on_the_results": {"notes": ["Within 1.5 eV of the Fermi level the density of states, per eV and atom and averaged over about 0.1 eV, is highest (0.86) at −1.35 eV. It stays above half of that from −1.93 to −0.88 eV, which reaches beyond those 1.5 eV. Within 1.5 eV of the Fermi level it is lowest (0.085) at −0.35 eV."]}, "run_times": {"this_property": ["Our DFT code, r²SCAN single point with density of states (7 atoms, 420 k-points, 2,508-point k-mesh for the density of states): 35 s on 16 vCPUs (Intel Xeon)."]}}